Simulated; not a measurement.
{"formula": "Ba2Sm2Fe4O11", "space_group": "Cmmm", "property": "effective masses", "method": {"name": "r²SCAN+U without spin–orbit coupling or phonons, as the bare bands' conductivity masses, averaged over each edge's carriers at 300 K", "program": "Our DFT code and BoltzTraP2 26.3.1", "known_error": "We have no test on magnets, whose masses depend strongly on the functional and the U."}, "notes": ["A carrier's mass is the harmonic mean over directions.", "The distance to the next band is the least at one k-point, among the states within 0.1 eV of the edge.", "Real 4f levels, which are left out, can lie within the gap, and then take the place of a band edge.", "The moments are held in their order, which a real crystal may have lost at 300 K. Another order, even of nearly the same energy, can halve or double a heavy mass.", "These masses can depend strongly on the U, and with the same U two codes differed by a quarter in one of our tests. Real carriers in such a crystal may hop as small polarons, which are left out.", "The remaining notes are on the crystal's structure and ground state.", "A measured crystal that otherwise matches it is reported with a distortion to a lower symmetry, which the calculated one lacks.", "Sm is calculated as trivalent, with its 4f electrons held in the core, so their moment and levels are left out. Its PAW file is pslibrary's, regenerated with an added f projector that was set by agreement with VASP.", "Sm's empty 4f level may really lie below the conduction band, and narrow the gap.", "In our tests on oxides, the gap in r²SCAN with a U missed measured ones by 0.5 eV on average, and was about as often too wide as too narrow.", "r²SCAN+U can choose the wrong magnetic order, or give one to a crystal that really has none."], "values": {"electron_mass_mₑ": 2.5, "electron_masses_by_direction_mₑ": {"along b": 1.8, "along a": 2.7, "along c": 3.4}, "electron_density_of_states_mass_mₑ": 2.3, "effective_density_of_conduction_states_at_300_K_per_cm3": 8.9e+19, "distance_to_the_next_conduction_band_of_its_spin_eV": 0.14, "hole_mass_mₑ": 2.4, "hole_masses_by_direction_mₑ": {"along c": 1.6, "along a": 1.7, "along b": 37}, "hole_density_of_states_mass_mₑ": 5.8, "effective_density_of_valence_states_at_300_K_per_cm3": 3.5e+20, "distance_to_the_next_valence_band_of_its_spin_eV": 0.0}, "structure": {"cell": {"a": 7.964, "b": 15.509, "c": 3.887}, "sites": [["Ba", "4e", 0.25, 0.25, 0], ["Sm", "4g", 0.2711, 0, 0], ["Fe", "4j", 0, 0.1235, 0.5], ["Fe", "4j", 0, 0.3765, 0.5], ["O", "2c", 0.5, 0, 0.5], ["O", "4i", 0, 0.0905, 0], ["O", "4i", 0, 0.3831, 0], ["O", "4j", 0, 0.2469, 0.5], ["O", "8q", 0.2413, 0.1037, 0.5]], "relaxed_in": "r²SCAN+U (U = 2.5 eV on Fe)", "starting_structure": "a measured one from the Crystallography Open Database"}, "ground_state": {"method": "r²SCAN+U", "program": "our DFT code", "energy_above_hull_meV_per_atom": 19, "magnetic_order_without_4f_moments": "antiferromagnetic"}, "notes_on_the_results": {"notes": ["The magnetic cell is twice as large as the crystal's primitive cell. That folds the bands, so the next band can be the same one, brought from another wavevector.", "The remaining notes are on the crystal's structure and ground state.", "The crystal's relaxation began in space group Pmna with 38 atoms in the primitive cell, and ended within 0.03 Å of the higher symmetry of space group Cmmm."]}, "run_times": {"this_property": ["Our DFT code, r²SCAN+U single point with band energies, 9 runs (38 atoms, 75 k-points, spin-polarised): from 30 s (bands at 1 k-point) to 3.0 min (bands at 245 k-points) on 16 vCPUs (AMD EPYC), summing to 17 min.", "BoltzTraP2, band interpolation and Boltzmann transport (38 atoms, 28 bands, 443 irreducible k-points): 24 s on 4 vCPUs (AMD EPYC).", "Together these used 4.5 vCPU-hours."]}}